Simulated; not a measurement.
{"formula": "V4Cr2Ga3C3", "space_group": "C2/c", "property": "electric field gradients and quadrupole couplings", "method": {"name": "r²SCAN", "program": "dft", "known_error": "In our tests on 74 crystals, none a known magnet or with a U, 83 quadrupole couplings lay typically 10% from the measured ones, but small ones can be far off, and in four salts with nearly degenerate d orbitals Fe's Mössbauer splittings were mostly 1.6 to 3 times too large."}, "notes": ["The gradients are for atoms at rest. Vzz is the tensor's principal value of largest size. A coupling is the size of eQVzz/h, for the isotope's tabulated quadrupole moment Q (Stone, IAEA, INDC(NDS)-0833, 2021). A site's number counts its element's sites in the structure's order.", "The gradients are those of the magnetic state, whose order, uneven filling of the orbitals or slight distortion can give a site a gradient or an asymmetry that the structure's symmetry forbids. Where it makes a site's atoms differ, the largest is given. An NQR line leaves out the hyperfine field of that order, which would split it.", "The remaining notes are on the crystal's structure and ground state.", "r²SCAN puts the magnetic metals Cr, Fe and Co too low in energy beside many of their compounds, so one that has been made can seem unstable, most of all where that element is among its competing phases.", "r²SCAN can give a metal moments that are too large, or that the real one lacks, and can choose the wrong order."], "caution": "Some of these results are doubtful; see the notes after them.", "structure": {"cell": {"a": 8.785, "b": 5.074, "c": 12.959, "beta": 103.06}, "sites": [["V", "8f", 0.1115, 0.086, 0.0854], ["V", "8f", 0.223, 0.0822, 0.4148], ["Cr", "8f", 0.0533, 0.4176, 0.9137], ["Ga", "4e", 0, 0.9084, 0.25], ["Ga", "8f", 0.1623, 0.4207, 0.2506], ["C", "4c", 0.25, 0.25, 0], ["C", "8f", 0.084, 0.2476, 0.5]], "relaxed_in": "r²SCAN", "starting_structure": "a calculated one from the Open Quantum Materials Database"}, "values": {"sites": {"V1": {"Vzz_1e21_V_per_m2": 1.44, "asymmetry": 0.16, "isotope": "51V", "quadrupole_coupling_size_MHz": 1.81, "highest_NQR_line_MHz": 0.386}, "V2": {"Vzz_1e21_V_per_m2": 1.43, "asymmetry": 0.07, "isotope": "51V", "quadrupole_coupling_size_MHz": 1.8, "highest_NQR_line_MHz": 0.386}, "Cr": {"Vzz_1e21_V_per_m2": 0.48, "asymmetry": 0.87, "isotope": "53Cr", "quadrupole_coupling_size_MHz": 1.76, "highest_NQR_line_MHz": 0.985}, "Ga1": {"Vzz_1e21_V_per_m2": -12.6, "asymmetry": 0.12, "Vzz_axis": "at 39° to its shortest bond (to Cr)", "isotope": "69Ga", "quadrupole_coupling_size_MHz": 52.3, "highest_NQR_line_MHz": 26.2}, "Ga2": {"Vzz_1e21_V_per_m2": -12.8, "asymmetry": 0.11, "Vzz_axis": "at 38° to its shortest bond (to Cr)", "isotope": "69Ga", "quadrupole_coupling_size_MHz": 53.0, "highest_NQR_line_MHz": 26.5}, "C1": {"Vzz_1e21_V_per_m2": 0.66, "asymmetry": 0.27}, "C2": {"Vzz_1e21_V_per_m2": -0.29, "asymmetry": 0.82}}}, "ground_state": {"method": "r²SCAN", "program": "dft", "energy_above_hull_meV_per_atom": 25, "magnetic_order": "antiferromagnetic"}, "notes_on_the_results": {"notes": ["By Löwdin's projections, Ga1's p orbital along the axis of Vzz holds 1.00 electrons, and the two across it 0.67 each on average; Ga2's p orbital along the axis of Vzz holds 1.01 electrons, and the two across it 0.67 each on average. These counts move charge from anions to cations, so they compare only between sites with like neighbours, and to about 0.03 electron. In our tests such counts followed large changes of a gradient, but not always those of about 10%.", "At V1, V2, Cr, C1 and C2, a coarser mesh of k-points may change the gradient by up to a quarter, or by 0.04 × 10²¹ V/m² where it is small.", "Where the asymmetry is near 1, Vzz's sign and axis say little."]}, "run_times": {"this_property": ["r²SCAN single point with electric field gradients, 2 runs (24 atoms, spin-polarised): 6.6 min (300 k-points) and 8.6 min (672 k-points) on 16 vCPUs (Intel Xeon).", "r²SCAN single point (24 atoms, 300 k-points, spin-polarised): 7.2 min on 16 vCPUs (Intel Xeon).", "Together these used 5.9 vCPU-hours."]}}